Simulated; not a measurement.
{"formula": "Sr2Cu4SnGe3", "space_group": "P-4m2", "property": "plasma frequency and Fermi velocity", "method": {"name": "r²SCAN", "program": "The DFT code and BoltzTraP2 26.3.1", "known_error": "In our tests on 28 metals, its plasma frequencies missed the measured ones by 13% in the median and were mostly too high, most of all in the magnets Fe and FeSn, at 1.7 and 2.6 times the measured."}, "notes": ["BoltzTraP2 interpolated the bands from 680 irreducible k-points. The sums over the Fermi surface are at 300 K, without spin–orbit coupling. The plasma frequency is Drude's, unscreened. All electrons are taken to have one mean free path λ, which isn't calculated. Correlations that make electrons heavier are left out."], "values": {"plasma_frequency_eV": 5.4, "rms_fermi_velocity_1e5_m_per_s": 7.62, "resistivity_times_mean_free_path_1e-16_ohm_m2": 13.1, "lowest_plasma_frequency_eV": 4.6, "highest_plasma_frequency_eV": 5.77, "resistivity_times_mean_free_path_along_best_axis_1e-16_ohm_m2": 11.4, "resistivity_times_mean_free_path_along_worst_axis_1e-16_ohm_m2": 18.6}, "structure": {"cell": {"a": 4.3, "c": 10.42}, "sites": [["Sr", "2g", 0, 0.5, 0.2366], ["Cu", "1a", 0, 0, 0], ["Cu", "1b", 0.5, 0.5, 0], ["Cu", "2g", 0, 0.5, 0.643], ["Sn", "1c", 0.5, 0.5, 0.5], ["Ge", "1d", 0, 0, 0.5], ["Ge", "2g", 0, 0.5, 0.8794]], "relaxed_in": "r²SCAN", "starting_structure": "a calculated one from the Alexandria database"}, "ground_state": {"method": "r²SCAN", "program": "dft", "energy_above_hull_meV_per_atom": 46, "magnetic_order": "none"}, "notes_on_the_results": {"notes": ["The plasma frequency is 5.77 eV in the ab plane and 4.60 along c, with a root mean square of 5.40. On their own k-mesh, these sums have 0.37 states per eV and atom at the Fermi level.", "The resistivity times λ is 11.4 × 10⁻¹⁶ Ω m² in the ab plane and 18.6 along c, with a harmonic mean of 13.1."]}, "run_times": {"this_property": ["r²SCAN single point with band energies (10 atoms, 256 k-points, bands at 50 k-points): 31 s on 4 vCPUs (AMD EPYC).", "r²SCAN single point with band energies, 6 runs (10 atoms, 256 k-points): from 15 s (bands at 115 k-points) to 36 s (bands at 320 k-points) on 16 vCPUs (AMD EPYC), summing to 3.0 min.", "BoltzTraP2, band interpolation and Boltzmann transport, 4 runs (10 atoms, 6 bands): from 5 s (50 irreducible k-points) to 9 s (680 irreducible k-points) on 4 vCPUs (Intel Xeon), summing to 27 s.", "Together these used 52 vCPU-minutes."]}}